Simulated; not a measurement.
{"formula": "BaPd4In2Sn", "space_group": "R-3m", "property": "band gap", "method": {"name": "HSE06, without phonons or spin–orbit coupling", "program": "dft", "known_error": "In our tests HSE06 closed several narrow gaps, of up to 0.3 eV, and an optical one of 0.75 eV. A zero can also be false where the real crystal has a lower symmetry."}, "values": {"band_gap_eV": 0.0, "band_gap_with_spin_orbit_eV": null}, "structure": {"cell": {"a": 4.579, "c": 29.153}, "sites": [["Ba", "3a", 0, 0, 0], ["Pd", "6c", 0, 0, 0.1387], ["Pd", "6c", 0, 0, 0.4095], ["In", "6c", 0, 0, 0.2404], ["Sn", "3b", 0, 0, 0.5]], "relaxed_in": "r²SCAN", "starting_structure": "a calculated one from the Alexandria database"}, "ground_state": {"method": "r²SCAN", "program": "dft", "energy_above_hull_meV_per_atom": 117, "band_gap_eV": 0.0, "band_gap_with_spin_orbit_eV": 0.0, "magnetic_order": "none"}, "notes_on_the_results": {"notes": ["HSE06 with spin–orbit coupling wasn't run, since so plain a metal would have no gap with it either."]}, "run_times": {"this_property": ["HSE06 single point with band energies (8 atoms, 100 k-points, bands at 8 k-points): 40 s on 16 vCPUs (AMD EPYC)."]}}